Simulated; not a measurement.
{"formula": "Y2Rh3CuSi4", "space_group": "P-4m2", "property": "electric field gradients and quadrupole couplings", "method": {"name": "r²SCAN", "program": "dft", "known_error": "In our tests on 74 crystals, 83 quadrupole couplings of various elements lay typically 10% from the measured ones, and within 25% four times in five, though small ones can be far off."}, "notes": ["The gradients are for atoms at rest. Vzz is the tensor's principal value of largest size. A coupling is the size of eQVzz/h, for the isotope's tabulated quadrupole moment Q (Stone, IAEA, INDC(NDS)-0833, 2021). A site's number counts its element's sites in the structure's order."], "values": {"sites": {"Y": {"Vzz_1e21_V_per_m2": 4.09, "asymmetry": 0.36}, "Rh1": {"Vzz_1e21_V_per_m2": -4.41, "asymmetry": 0.0}, "Rh2": {"Vzz_1e21_V_per_m2": -0.8, "asymmetry": 0.27}, "Cu": {"Vzz_1e21_V_per_m2": 1.86, "asymmetry": 0.0, "Vzz_axis": "along c", "isotope": "63Cu", "quadrupole_coupling_size_MHz": 9.9, "highest_NQR_line_MHz": 4.95}, "Si1": {"Vzz_1e21_V_per_m2": -2.12, "asymmetry": 0.0}, "Si2": {"Vzz_1e21_V_per_m2": -2.31, "asymmetry": 0.0}, "Si3": {"Vzz_1e21_V_per_m2": 1.46, "asymmetry": 0.09}}}, "structure": {"cell": {"a": 4.069, "c": 9.868}, "sites": [["Y", "2g", 0, 0.5, 0.2527], ["Rh", "1a", 0, 0, 0], ["Rh", "2g", 0, 0.5, 0.6274], ["Cu", "1b", 0.5, 0.5, 0], ["Si", "1c", 0.5, 0.5, 0.5], ["Si", "1d", 0, 0, 0.5], ["Si", "2g", 0, 0.5, 0.8675]], "relaxed_in": "r²SCAN", "starting_structure": "a calculated one from the Alexandria database"}, "ground_state": {"method": "r²SCAN", "program": "dft", "energy_above_hull_meV_per_atom": 104, "magnetic_order": "none"}, "notes_on_the_results": {"notes": ["By Löwdin's projections, Cu's d orbitals hold 9.67 electrons, and dxy + dx²−y² − (dxz + dyz)/2 − dz² is +0.01, with z along the axis of Vzz. These counts move charge from anions to cations, so they compare only between sites with like neighbours, and to about 0.03 electron. A positive imbalance makes Vzz more positive, but uneven p orbitals, which aren't counted, often outweigh it.", "At Y, Rh1, Rh2, Si1, Si2 and Si3, a coarser mesh of k-points may change the gradient by up to a quarter, or by 0.04 × 10²¹ V/m² where it is small."]}, "run_times": {"this_property": ["r²SCAN single point with electric field gradients (10 atoms, 2,352 k-points): 18 s on 16 vCPUs (AMD EPYC).", "r²SCAN single point with electric field gradients (10 atoms, 1,152 k-points): 68 s on 4 vCPUs (Intel Xeon).", "r²SCAN single point (10 atoms, 576 k-points): 60 s on 4 vCPUs (Intel Xeon).", "Together these used 13 vCPU-minutes."]}}